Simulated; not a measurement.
{"formula": "Cs2RbInP2", "space_group": "Ibam", "property": "refractive index and optical absorption", "method": {"name": "r²SCAN+rVV10 by independent particles, moved to HSE06's gap, without excitons, local fields, phonons or spin–orbit coupling", "program": "dft", "known_error": "In our tests on 54 crystals with direct gaps over 1.2 eV, it missed the refractive index measured below the gap by 3% on average, while Abbe numbers were about a quarter too high, and absorption near the edge was often only half the measured."}, "notes": ["The onsets share the error of HSE06's gap. In our tests on 150 semiconductors to which it gave 1 to 4 eV, HSE06 missed the measured gap by 0.3 eV on average, and was up to about 1 eV too narrow in ionic ones.", "The remaining notes are on the crystal's structure and ground state.", "The gap in r²SCAN+rVV10 is typically 20 to 30% too narrow, by our tests."], "caution": "Some of these results are doubtful; see the notes after them.", "values": {"refractive_index_at_long_wavelengths": 2.52, "electronic_permittivity": 6.34, "refractive_index_at_589_nm": 3.0, "refractive_index_at_589_nm_by_polarisation": {"along a": 3.0, "along b": 2.88, "along c": 3.12}, "birefringence_at_long_wavelengths": 0.113, "birefringence_at_589_nm": 0.238, "abbe_number": null, "onset_of_direct_absorption_at_1_per_μm_eV": 1.82, "onset_above_band_gap_eV": 0.27, "onset_of_direct_absorption_at_10_per_μm_eV": 2.44, "direct_absorption_at_589_nm_per_μm": 4.9, "efficiency_of_an_ideal_solar_cell_0.5_μm_thick_by_direct_absorption_percent": 22.3}, "structure": {"cell": {"a": 7.793, "b": 15.658, "c": 6.931}, "sites": [["Cs", "8j", 0.2345, 0.3218, 0], ["Rb", "4a", 0, 0, 0.25], ["In", "4b", 0.5, 0, 0.25], ["P", "8j", 0.1808, 0.5909, 0]], "relaxed_in": "r²SCAN+rVV10", "starting_structure": "a calculated one from the Alexandria database"}, "ground_state": {"method": "r²SCAN+rVV10", "program": "dft", "energy_above_hull_meV_per_atom": 0, "magnetic_order": "none"}, "notes_on_the_results": {"notes": ["Every transition is moved up by 0.41 eV, which makes the least direct gap 1.58 eV, as in HSE06. The band gap in HSE06 is 1.56 eV, and without phonons nothing is absorbed between the two.", "The transition across r²SCAN+rVV10's least direct gap, at Γ, is forbidden or nearly so: its Kane energy 2|p|²/m is under 0.01 eV. The first transition at that point whose mean Kane energy is 1 eV or more lies 0.18 eV higher.", "Some polarisation reaches 1 per μm at 1.77 eV, and at 1.95 eV all of them do, a spread of 0.19 eV. By axis, it is first reached at 1.77 eV along a, 1.87 eV along b and 1.95 eV along c.", "Up to 9 eV, the mean ε₂, smoothed by 0.1 eV, has peaks of 8.4 at 3.7 eV and 10 at 4.4 eV.", "Light of 589 nm lies above the direct gap, so the index there is the real part of a complex one, which we haven't tested and which can change fast with the wavelength. The mean index rises by 0.1577 from 656 to 486 nm, for an Abbe number of 12.7, which doesn't count, since the crystal absorbs at or near those wavelengths.", "Sunlight (AM1.5G) offers 27.0 mA/cm² above the band gap of 1.56 eV, of which a film 500 nm thick on a mirror, with no reflection at its front, absorbs 19.3. With only the radiative loss of a perfect absorber with that gap, a film's efficiency would be 22.3%."]}, "run_times": {"this_property": ["HSE06 single point with band energies (12 atoms, 32 k-points, bands at 5 k-points): 14 s on 16 vCPUs (AMD EPYC).", "r²SCAN+rVV10 single point with independent-particle optics (12 atoms, 48 k-points, 123 bands, k·p interpolation between the k-points): 74 s on 4 vCPUs (Intel Xeon).", "r²SCAN+rVV10 single point with independent-particle optics (12 atoms, 48 k-points, 1 k-point for the optics, 21 empty bands): 45 s on 4 vCPUs (Intel Xeon).", "Together these used 12 vCPU-minutes."]}}